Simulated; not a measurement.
{"material": "HfO2 with Si on 6.25% of the cation sites, as a (111) film at -3% biaxial strain", "series": ["Fluorite oxides with 2 Si on cation sites, in a cell of 32 formula units, as a (111) film at -3% strain: the host changes", "HfO2 with 2 Si on cation sites, in a cell of 32 formula units, as a (111) film: the strain changes", "HfO2 with 2 X on cation sites, in a cell of 32 formula units, as a (111) film at -3% strain: the element X changes"], "method": "Plane-wave PAW DFT in our DFT code, with static nuclei, in a neutral periodic cell of 32 formula units, Hf30Si2O64. Structures were searched with the learned potential PET-MAD, which also proposed the steps, and relaxed on r²SCAN+rVV10's forces at the k-point (¼, ¼, ¼). Values in r²SCAN, PBEsol and LDA are each relaxed again in that functional, on its own lattice, and HSE06's are single points on the r²SCAN+rVV10 structures. Energies, gaps and charges are taken on four k-points that include Γ, after a search for lower electronic states, which also tries spin in the main method, and in the others if the gap is narrow. A gap is between the last filled and the first empty level there, a defect's included. The smooth cutoff is centred at 570 eV, or 510 eV in HSE06. The film is a bulk cell with no surfaces, whose plane is held at this strain from the same composition's stress-free polar phase (positive is tensile). It can stretch and shear out of that plane. The polar phase's long axis is a, its polar and spacer layers alternate along b, and its polar axis is c. Space groups are those of the pure oxides. Each phase was tested for a plateau by relaxing its atoms further, towards 0.001 eV/Å, and then its cell if they moved, and any fall of over 0.5 meV per formula unit was kept. The cations are in one fixed quasi-random arrangement. Coordinations are Hoppe's effective ones, with their weighted bond lengths. The search for the tetragonal phase leans against forms in which Hf and Zr lose their eighth bond, and of two searches for a sevenfold phase, one that keeps it whole is preferred to one that half collapses. Each rival phase is clamped to the same plane, in the lowest of the orientations that fit it best. The polar phase has the film's named orientation, and is listed again in its own lowest one, which is the fair match for its rivals. Lattices are in the first one's axes. The orientations that are tried follow the pure phase's shape and symmetry, so with dopants or vacancies an untried one can lie lower. The other methods keep the main one's orientations, which needn't be their lowest, as the functionals differ in how far they favour a denser one. A phase that wasn't found may last in an orientation that fits less well. Two cells' levels are lined up by the mean electrostatic potential at their O atoms. There is no vibrational, surface or interface energy.", "known_errors": ["The checks against measurements give mean differences, for r²SCAN+rVV10 unless another method is named. Our marks were set beforehand. A value's is in brackets, and changes between compositions or stresses have to be within 50% of their size, with 80% going the right way.", "The polar phase's lattice constants, against measured ones of HfO2 with Ce, Y or Zr and of ZrO2: 0.6% off on 16 values (mark 1%). This met our marks.", "The HSE06 gap, against a film of Hf0.5Zr0.5O2: 6% too high on 1 value (mark 10%). This met our marks.", "The tetragonal phase's energy over the monoclinic's at 0 K, against the heats of that change in hot HfO2 and ZrO2: 28% too high on 2 values (mark 30%); the change is 98% off. This missed our marks.", "Whether the dopants with which one lab found a high remanent polarisation (Y, La, Sr, Ba, Nd, Sm and Er) favour polar over monoclinic HfO2, at 6.25%, more than those with a low one (Al, Ga, In, Mg, Co and Ni): 42 of 42 pairs go the right way. This met our marks. The order within either group wasn't tested.", "Which way HfO2's phases move with more Y, Sr, Ba, Mg or Ce, against experiment: 5 of 6 go the right way. This met our marks. The wrong one is Mg's.", "Other dopants weren't checked, nor the effects of vacancies or strain.", "VASP's r²SCAN+rVV10 differs by 6% on 23 energies (of 36 meV per formula unit on average).", "In undoped crystals, on 33 energies (of 47 meV per formula unit on average), the differences from the RPA are 6% for r²SCAN+rVV10, 33% for r²SCAN, 13% for PBEsol, 35% for LDA and 50% for HSE06.", "A doped cell's stress-free phases are searched twice, the second time harder. So a lower form may remain.", "Another quasi-random arrangement of the dopants changed 84 energies between phases by 24% on average, and 28 meV per formula unit at most."], "doubts": ["Some of these results are doubtful; see the notes after them."], "energy_over_the_monoclinic_phase_meV_per_formula_unit": {"antipolar orthorhombic (Pbca)": {"r²SCAN+rVV10": 46.4, "r²SCAN": 69.0, "PBEsol": 52.6, "LDA": 32.1, "HSE06": 85.4, "methods_agree_on_the_sign": "yes"}, "tetragonal (P4₂/nmc)": {"r²SCAN+rVV10": -41.1, "r²SCAN": -26.4, "PBEsol": -31.7, "LDA": -46.5, "HSE06": -30.0, "methods_agree_on_the_sign": "yes"}}, "lowest_of_these": {"r²SCAN+rVV10": "tetragonal", "r²SCAN": "tetragonal", "PBEsol": "tetragonal", "LDA": "tetragonal", "HSE06": "tetragonal"}, "phases": {"polar orthorhombic (Pca2₁)": {"search": "PET-MAD relaxed 1 start, of which 0 kept this phase, and r²SCAN+rVV10 refined 1.", "not_found": "In r²SCAN+rVV10 it relaxed to a structure nearer to the tetragonal phase. It ended 0.31 Å rms from the pure tetragonal phase, with 0 atoms over 0.7 Å from its sites, and 16% of the way to the polar phase. That end lies at -21.8 meV per formula unit from the monoclinic phase."}, "monoclinic (P2₁/c)": {"search": "PET-MAD relaxed 18 starts, of which 17 kept this phase, and r²SCAN+rVV10 refined 1.", "r²SCAN+rVV10": {"a_b_c_A": [4.98, 5.11, 5.322], "angles_deg": [82.2, 86.4, 88.4], "volume_per_cation_site_A3": 33.48, "by_element": {"Si": {"coordination": 4.9, "bond_A": 1.737, "bader_charge_e": 3.31}, "Hf": {"coordination": 6.3, "bond_A": 2.101, "bader_charge_e": 2.72}, "O": {"coordination": 3.0, "bond_A": 2.061, "bader_charge_e": -1.38}}, "mean_stress_in_the_plane_GPa": -5.4}, "r²SCAN": {"a_b_c_A": [4.994, 5.125, 5.343], "angles_deg": [82.1, 86.5, 88.5]}, "PBEsol": {"a_b_c_A": [4.982, 5.111, 5.324], "angles_deg": [82.2, 86.3, 88.4]}, "LDA": {"a_b_c_A": [4.94, 5.067, 5.268], "angles_deg": [82.3, 86.3, 88.3]}, "gap_eV": {"r²SCAN+rVV10": 4.96, "r²SCAN": 4.94, "PBEsol": 4.37, "LDA": 4.36, "HSE06": 6.14}}, "antipolar orthorhombic (Pbca)": {"search": "PET-MAD relaxed 26 starts, of which 26 kept this phase, and r²SCAN+rVV10 refined 4.", "r²SCAN+rVV10": {"a_b_c_A": [5.153, 4.991, 4.935], "angles_deg": [87.5, 88.8, 87.9], "volume_per_cation_site_A3": 31.67, "by_element": {"Si": {"coordination": 4.8, "bond_A": 1.768, "bader_charge_e": 3.28}, "Hf": {"coordination": 6.7, "bond_A": 2.111, "bader_charge_e": 2.72}, "O": {"coordination": 3.2, "bond_A": 2.07, "bader_charge_e": -1.38}}, "mean_stress_in_the_plane_GPa": -10.3}, "r²SCAN": {"a_b_c_A": [5.168, 5.008, 4.953], "angles_deg": [87.4, 88.9, 87.9]}, "PBEsol": {"a_b_c_A": [5.151, 4.99, 4.933], "angles_deg": [87.5, 88.7, 87.8]}, "LDA": {"a_b_c_A": [5.106, 4.93, 4.881], "angles_deg": [87.8, 88.7, 87.9]}, "gap_eV": {"r²SCAN+rVV10": 4.51, "r²SCAN": 4.52, "PBEsol": 3.91, "LDA": 3.79, "HSE06": 5.67}}, "tetragonal (P4₂/nmc)": {"search": "PET-MAD relaxed 19 starts, of which 19 kept this phase, and r²SCAN+rVV10 refined 3.", "r²SCAN+rVV10": {"a_b_c_A": [5.08, 5.025, 5.212], "angles_deg": [84.2, 86.6, 88.3], "volume_per_cation_site_A3": 33.02, "by_element": {"Si": {"coordination": 4.0, "bond_A": 1.667, "bader_charge_e": 3.31}, "Hf": {"coordination": 6.5, "bond_A": 2.117, "bader_charge_e": 2.73}, "O": {"coordination": 3.0, "bond_A": 2.061, "bader_charge_e": -1.38}}, "mean_stress_in_the_plane_GPa": -2.0, "rms_shift_from_the_pure_phase_A": 0.31, "share_of_Hf_and_Zr_with_eight_bonds_of_those_that_vacancies_allow": 0.2}, "r²SCAN": {"a_b_c_A": [5.098, 5.04, 5.24], "angles_deg": [84.0, 86.6, 88.3]}, "PBEsol": {"a_b_c_A": [5.082, 5.028, 5.218], "angles_deg": [84.1, 86.4, 88.2]}, "LDA": {"a_b_c_A": [5.034, 4.984, 5.155], "angles_deg": [84.3, 86.5, 88.1]}, "gap_eV": {"r²SCAN+rVV10": 5.03, "r²SCAN": 5.05, "PBEsol": 4.46, "LDA": 4.43, "HSE06": 6.22}}, "non-polar orthorhombic (Pbcn)": {"search": "PET-MAD relaxed 2 starts, of which 0 kept this phase, and r²SCAN+rVV10 refined 1.", "not_found": "In r²SCAN+rVV10 it relaxed to a structure nearer to the monoclinic phase. It ended 0.31 Å rms from the pure monoclinic phase, with 0 atoms over 0.7 Å from its sites, and 48% of the way to the Pbcn phase. That end lies at -2.8 meV per formula unit from the monoclinic phase."}, "best-oriented polar": {"search": "PET-MAD relaxed 4 starts, of which 0 kept this phase, and r²SCAN+rVV10 refined 1.", "not_found": "In r²SCAN+rVV10 it relaxed to a structure nearer to the tetragonal phase. It ended 0.34 Å rms from the pure tetragonal phase, with 0 atoms over 0.7 Å from its sites, and 40% of the way to the monoclinic phase. That end lies at -10.3 meV per formula unit from the monoclinic phase."}}, "r²SCAN+rVV10_structure_of_the_polar_start's_end": {"cell_A": [[10.37, 0.353, 0.313], [0.146, 10.029, 0.313], [0.146, 0.353, 10.046]], "fractional_positions": {"Si": "0.9947 0.9841 0.9979; 0.2532 0.5190 0.2712", "Hf": "0.0121 0.0025 0.4868; 0.9918 0.2292 0.2293; 0.9959 0.2265 0.7519; 0.9890 0.4794 0.9976; 0.9931 0.4886 0.4958; 0.9925 0.7448 0.2556; 0.0118 0.7427 0.7642; 0.2617 0.0210 0.2668; 0.2589 0.0057 0.7751; 0.2632 0.2794 0.0391; 0.2516 0.2611 0.5160; 0.2560 0.5026 0.7837; 0.2504 0.7560 0.0153; 0.2359 0.7455 0.5073; 0.4867 0.0022 0.0132; 0.4847 0.9811 0.5122; 0.5163 0.2463 0.2806; 0.4874 0.2463 0.7641; 0.5090 0.5170 0.0153; 0.5001 0.4903 0.5163; 0.4997 0.7429 0.2646; 0.4875 0.7431 0.7479; 0.7380 0.9834 0.2748; 0.7443 0.9992 0.7650; 0.7501 0.2415 0.0018; 0.7662 0.2324 0.5071; 0.7509 0.4950 0.2627; 0.7512 0.5003 0.7562; 0.7628 0.7476 0.0071; 0.7723 0.7486 0.5262", "O": "0.1552 0.1334 0.1366; 0.1120 0.1521 0.3852; 0.1523 0.1144 0.6386; 0.0798 0.0784 0.8878; 0.0974 0.3745 0.1316; 0.1741 0.4195 0.3806; 0.0900 0.3552 0.6163; 0.1502 0.3548 0.8812; 0.1695 0.6355 0.1805; 0.0808 0.6560 0.4206; 0.1496 0.6196 0.6605; 0.1127 0.6127 0.9169; 0.0746 0.8697 0.0931; 0.1413 0.8891 0.3557; 0.0891 0.8577 0.6058; 0.1672 0.8408 0.8456; 0.4076 0.1557 0.1453; 0.3603 0.1176 0.3978; 0.4023 0.1201 0.6454; 0.3387 0.1340 0.8993; 0.3353 0.4242 0.1639; 0.4160 0.3504 0.4218; 0.3386 0.3691 0.6578; 0.4055 0.3811 0.9126; 0.4165 0.6713 0.1109; 0.3404 0.6089 0.3652; 0.3917 0.6281 0.6197; 0.3596 0.6294 0.8813; 0.3253 0.9077 0.1191; 0.3865 0.8612 0.3885; 0.3424 0.8737 0.6335; 0.4077 0.8810 0.8831; 0.6692 0.1481 0.1659; 0.6129 0.1118 0.4118; 0.6527 0.1540 0.6600; 0.5883 0.1541 0.9158; 0.5883 0.4011 0.1683; 0.6582 0.3672 0.4051; 0.5855 0.4037 0.6784; 0.6639 0.4080 0.9207; 0.6562 0.6383 0.1380; 0.5946 0.6049 0.3780; 0.6432 0.6385 0.6332; 0.6097 0.6530 0.8857; 0.5729 0.9129 0.1767; 0.6385 0.8575 0.4126; 0.5944 0.8993 0.6669; 0.6590 0.9071 0.9288; 0.9141 0.0903 0.0972; 0.8624 0.1181 0.3624; 0.9032 0.1082 0.6209; 0.8354 0.1391 0.8566; 0.8469 0.3561 0.1288; 0.9118 0.3674 0.3692; 0.8398 0.3674 0.6251; 0.9029 0.3705 0.8679; 0.9109 0.6065 0.1366; 0.8448 0.6208 0.3837; 0.9021 0.6107 0.6365; 0.8620 0.6263 0.8802; 0.8260 0.8432 0.1653; 0.8940 0.8740 0.3987; 0.8455 0.8528 0.6711; 0.9121 0.8855 0.9082"}}, "notes_on_the_results": {"doubts": ["The cell that is listed as the monoclinic phase is strongly distorted, and lies 39% of the way to the tetragonal phase.", "The cell that is listed as tetragonal is so only on average. It has distorted with the cell's own period, and only 20% of the Hf and Zr that could have eight bonds keep them. An undistorted tetragonal phase would lie higher."]}, "run_times": ["one phase's search with PET-MAD, and its r²SCAN+rVV10 relaxations in our DFT code, 5 runs (96 atoms): 229 to 544 s each on 4 vCPUs (AMD EPYC).", "one phase's search with PET-MAD, and its r²SCAN+rVV10 relaxations in our DFT code, 5 runs (96 atoms): 185 to 500 s each on 8 vCPUs (AMD EPYC).", "tighter r²SCAN+rVV10 relaxations of the phases in our DFT code, 4 runs (96 atoms): 74 to 135 s each on 8 vCPUs (AMD EPYC, Intel Xeon).", "one phase's r²SCAN+rVV10 relaxations in our DFT code as a clamped film, with starts and steps from PET-MAD, 6 runs (96 atoms): 191 to 737 s each on 8 vCPUs (AMD EPYC, Intel Xeon).", "r²SCAN+rVV10 single points in our DFT code, with a search for lower electronic states and Bader charges (96 atoms): 1,478 s on 8 vCPUs (AMD EPYC).", "the phases, bands and saddle relaxed again in r²SCAN, in our DFT code, with steps from PET-MAD (96 atoms): 365 s on 8 vCPUs (Intel Xeon).", "tighter r²SCAN relaxations of the phases in our DFT code (96 atoms): 153 s on 8 vCPUs (AMD EPYC).", "r²SCAN single points in our DFT code, with a search for lower electronic states (96 atoms): 388 s on 8 vCPUs (Intel Xeon).", "the phases, bands and saddle relaxed again in PBEsol, in our DFT code, with steps from PET-MAD (96 atoms): 267 s on 8 vCPUs (Intel Xeon).", "tighter PBEsol relaxations of the phases in our DFT code (96 atoms): 192 s on 8 vCPUs (AMD EPYC).", "PBEsol single points in our DFT code, with a search for lower electronic states (96 atoms): 100 s on 8 vCPUs (Intel Xeon).", "the phases, bands and saddle relaxed again in LDA, in our DFT code, with steps from PET-MAD (96 atoms): 237 s on 8 vCPUs (AMD EPYC).", "tighter LDA relaxations of the phases in our DFT code (96 atoms): 383 s on 8 vCPUs (Intel Xeon).", "LDA single points in our DFT code, with a search for lower electronic states (96 atoms): 69 s on 8 vCPUs (AMD EPYC).", "HSE06 single points in our DFT code, with a search for lower electronic states (96 atoms): 866 s on 16 vCPUs (AMD EPYC)."]}